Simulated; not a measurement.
{"what": "The least recoil energy that knocks W off a surface, as in sputtering and in the ion step of plasma atomic layer etching", "surface": "bare W(110), then modified (added F: 6 in the cell, or 7.1 per nm²)", "kick": "It's given to the W atom, along the outward normal.", "series": "Other records change the material, its ending, the modifier, its coverage, the kicked atoms or the angle.", "method": "Born–Oppenheimer molecular dynamics in plane-wave PAW DFT, with r²SCAN in VASP, a cutoff of 400 eV and no dipole correction. It has a shifted 2×2 mesh, Gaussian smearing of 0.2 eV, whose free energy it follows, and the PAW files F and W.", "search": "The kicked atoms are given one common velocity, and the rest start still, at 0 K. Velocity Verlet moves them on VASP's forces, with no thermostat and a time step that keeps each move under about 0.1 Å. As bonds stretch, the electrons are solved again from spin-polarised starts, and a lower state is taken. A trial near the threshold then goes back to about where that state became the lower. The energy that it still gains is added to the outward motion of the kicked atoms and their ligands. A trial ends once the leading atom has turned back, or has come clear, with whatever it carries, by 2.5 Å more than the covalent radii's sum and at least 4 Å, or by 0.8 Å less once it's over the whole slab and pulled by under 0.2 eV/Å. One that does neither in 1.6 ps or 700 steps, or that nears the slab's next image, counts as not leaving. One that is clear counts as leaving if it has energy to spare. That is its kinetic energy along the normal, less the binding that remains and the numerical drift of the total energy, of which a hot molecule, or one with atoms that weren't kicked, is charged only its rise's share. The binding comes from the slab and the fragment calculated apart, each neutral and as it stands. Kicks are tried until one that takes it off and one that doesn't lie within 6%. That assumes that a stronger kick never does less, which can fail where the atom runs into others or can take them with it. Where that seemed likely, a weaker kick was tried too.", "limits": "This is one site and one direction, and counts only the first flight. What leaves is taken to be neutral, and the electrons stay in their lowest state that was found. Their total spin is free to change, which a real flight may be too quick for, and would then cost more. There are no vibrations, which would spread the threshold, and no spin–orbit coupling, which would lower it for a heavy open-shell atom. It isn't the ion energy at which sputtering begins, since an ion passes on only part of its energy, and that has to be turned outwards.", "check_against_measurements": "Three thresholds in r²SCAN were checked against electron-beam damage. A threshold's largest part is the energy to free an atom, which was checked by 24 elements' cohesive energies, without zero-point or spin–orbit terms. In r²SCAN those are a mean of 0.36 eV (6%) off, and the differences between elements 0.51 eV (25%), of which 94% have the right sign. The three thresholds meet the marks that were set beforehand, but those differences miss theirs, of 20%, so a comparison between elemental solids is rough. W's own cohesive energy is 8.06 eV, 9.4% under the measured one (Kittel, 2005). Its bonds to other elements weren't checked.", "slab": "W₆₀F₆, over 85 Å². The slab was cut from the bulk crystal, with 5 atomic layers. The lowest 2 are held at the bulk's places. The modified layer is the lowest, in r²SCAN+rVV10 in our DFT code, of those that learned potentials proposed after 11,162 trial structures. A plasma leaves a layer that is less ordered, and often thicker. Its lattice is r²SCAN+rVV10's, from our DFT code. Its free atoms were relaxed in r²SCAN in VASP, to a largest force of 0.03 eV/Å.", "threshold_in_r²SCAN": {"eV": 11.7, "between_eV": [11.36, 11.98], "found": "as the middle of those two kicks, to within 2.7%", "the_W_leaves_just_above_it_as": "WF"}, "the_kicked_atoms": {"about": "In r²SCAN, before the kick. Bonds are judged by distance, up to 1.25 times the covalent radii's sum, but none is counted between a compound's cations, and only one for an H on a non-metal. Bader's charges scatter by about 0.1 e between like atoms.", "kicked_mass_Da": 183.8, "depth_of_the_W_under_the_highest_atom_Å": 1.55, "bonds_to_the_rest_Å": {"W–W": [2.55, 2.66, 2.67, 2.75, 2.88, 2.99, 3.04, 3.19, 3.24, 3.31], "W–F": [2.17, 2.33]}, "in_the_way": "Going straight, a kicked W would pass 1.91 Å from F 65. They're 2.33 Å apart at rest, and their covalent radii sum to 2.19. So it probably has to squeeze past, and the threshold may not be a measure of its bonds alone.", "Bader_charges_e": {"the_kicked_W": 0.35, "mean_of_the_atoms_that_hold_it": {"F": -0.69, "W": 0.19}}}, "frozen_removal_energy": {"about": "The energy to take the kicked atoms far away with every atom frozen, theirs and the slab's, as single points on the r²SCAN structure. The slab and the free atoms are each neutral, and each the lowest that a few starting spins led to. The other methods start from r²SCAN's electronic states, and only rVV10 has long-range dispersion. Nothing relaxes, so it's more than a desorption energy.", "eV": {"r²SCAN": 9.7, "r²SCAN+rVV10": 10.12, "PBEsol": 11.01, "RPBE": 8.82}, "the_methods": "agree that it costs energy", "spread_eV": 2.19, "spread_%_of_r²SCAN's": 22.6, "moments_in_r²SCAN_μB": {"free W": 6, "the slab that is left": 0.0}, "note": "That is r²SCAN's lowest state of the free atom, but the real one's has 4 unpaired electrons, by ASE's table."}, "trials_in_r²SCAN": [{"kick_eV": 9.656, "outcome": "the W turned back", "after_fs": 216, "steps_calculated": 70, "highest_rise_Å": 2.76, "gained_by_changes_of_spin_state_eV": 0.02, "drift_of_the_total_energy_%_of_the_kick": 0.1}, {"kick_eV": 11.36, "outcome": "the W turned back", "after_fs": 314, "steps_calculated": 102, "highest_rise_Å": 3.68, "gained_by_changes_of_spin_state_eV": 0.01, "drift_of_the_total_energy_%_of_the_kick": 0.1}, {"kick_eV": 11.98, "outcome": "WF leaves", "after_fs": 320, "steps_calculated": 104, "highest_rise_Å": 4.52, "kinetic_energy_along_the_normal_eV": 0.39, "binding_that_remains_eV": 0.14, "spare_eV": 0.25, "gained_by_changes_of_spin_state_eV": 0.02, "drift_of_the_total_energy_%_of_the_kick": 0.0}, {"kick_eV": 12.64, "outcome": "WF leaves", "after_fs": 380, "steps_calculated": 123, "highest_rise_Å": 5.05, "kinetic_energy_along_the_normal_eV": 0.22, "binding_that_remains_eV": 0.13, "spare_eV": 0.1, "gained_by_changes_of_spin_state_eV": 0.02, "drift_of_the_total_energy_%_of_the_kick": -0.1}, {"kick_eV": 13.88, "outcome": "W leaves", "after_fs": 232, "steps_calculated": 78, "highest_rise_Å": 5.04, "kinetic_energy_along_the_normal_eV": 2.2, "binding_that_remains_eV": 0.17, "spare_eV": 2.02, "gained_by_changes_of_spin_state_eV": 0.03, "drift_of_the_total_energy_%_of_the_kick": 0.1}], "the_slowest_flight_that_left": {"about": "In r²SCAN, after the kick of 11.98 eV. The rise, the kinetic energy and the pull are along the normal, for the centre of mass of the kicked atoms with any ligands that hung on them, less any that have broken away. Their moment is that within the PAW spheres, which hold only part of it.", "columns": ["fs", "rise_Å", "kinetic_energy_eV", "the_cell's_potential_energy_eV", "pull_back_eV_per_Å", "moment_μB"], "rows": [[15.68, 0.54, 10.08, 1.65, 6.29, 0.0], [33.09, 1.06, 7.07, 3.47, 4.04, 1.43], [51.88, 1.54, 5.71, 5.5, 2.3, 2.72], [74.77, 2.07, 4.37, 6.56, 2.85, 3.22], [97.65, 2.52, 3.18, 7.59, 2.18, 3.33], [127.07, 3.0, 2.03, 9.14, 2.35, 3.84], [169.57, 3.51, 0.85, 9.84, 1.72, 3.8], [231.68, 4.01, 0.36, 10.03, 0.6, 3.86], [316.67, 4.5, 0.26, 9.91, 0.3, 3.89]], "hardest_pull_eV_per_Å": 6.53, "at_a_rise_of_Å": 0.63, "as_WF_comes_clear": {"angle_from_the_normal_deg": 39, "kinetic_energy_of_its_sideways_motion_eV": 0.26, "kinetic_energy_of_its_rotation_and_vibration_eV": 0.13, "kinetic_energy_of_the_slab_eV": 1.25, "largest_move_of_an_atom_of_the_slab_Å": 0.54}}, "least_energy_of_a_particle_that_could_give_the_kick": {"about": "By the kinematics of one elastic head-on collision, from the r²SCAN threshold. They hold only for one direct hit from behind the atom, as by an electron that has crossed a thin foil, and aren't thresholds for a plasma's ions.", "an_ion_eV": {"He": 140.0, "Ne": 32.7, "Ar": 19.9, "Kr": 13.6, "Xe": 12.0}, "an_electron_keV": 612.0}, "tests_of_the_method": {"The frozen removal energy in r²SCAN on a shifted 4×4 mesh": {"eV": 9.8, "difference_eV": 0.11, "difference_%": 1.1}, "The whole search in r²SCAN with half the time step": {"eV": 11.65, "difference_eV": -0.02, "difference_%": -0.2, "between_eV": [11.34, 11.96], "note": "The kicks that were tried don't resolve this difference."}}, "structure": {"about": "In Å, with atoms counted from 0.", "cell": [[10.485, 0.0, 0.0], [-3.813, 8.088, 0.0], [0.0, 0.0, 24.5]], "symbols": ["W", "W", "W", "W", "W", "W", "W", "W", "W", "W", "W", "W", "W", "W", "W", "W", "W", "W", "W", "W", "W", "W", "W", "W", "W", "W", "W", "W", "W", "W", "W", "W", "W", "W", "W", "W", "W", "W", "W", "W", "W", "W", "W", "W", "W", "W", "W", "W", "W", "W", "W", "W", "W", "W", "W", "W", "W", "W", "W", "W", "F", "F", "F", "F", "F", "F"], "positions": [[-0.477, 4.718, 2.0], [0.0, 7.414, 2.0], [1.43, 0.674, 2.0], [1.906, 3.37, 2.0], [2.383, 6.066, 2.0], [4.289, 2.022, 2.0], [4.766, 4.718, 2.0], [5.242, 7.414, 2.0], [6.672, 0.674, 2.0], [7.149, 3.37, 2.0], [-2.86, 6.066, 2.0], [-0.953, 2.022, 2.0], [0.953, 5.392, 4.235], [5.242, 0.0, 4.235], [2.86, 1.348, 4.235], [3.336, 4.044, 4.235], [3.813, 6.74, 4.235], [5.719, 2.696, 4.235], [6.196, 5.392, 4.235], [0.0, 0.0, 4.235], [8.102, 1.348, 4.235], [-1.906, 4.044, 4.235], [-1.43, 6.74, 4.235], [0.477, 2.696, 4.235], [2.383, 6.063, 6.47], [6.671, 0.674, 6.471], [4.297, 2.019, 6.462], [4.764, 4.719, 6.466], [5.24, 7.413, 6.462], [7.151, 3.369, 6.478], [-2.861, 6.06, 6.465], [1.434, 0.674, 6.454], [-0.959, 2.026, 6.467], [-0.471, 4.714, 6.468], [0.003, 7.411, 6.466], [1.907, 3.369, 6.467], [3.808, 6.744, 8.71], [8.099, 1.348, 8.719], [5.725, 2.696, 8.717], [6.201, 5.383, 8.702], [-0.016, 0.027, 8.673], [-1.891, 4.02, 8.733], [-1.415, 6.712, 8.699], [2.865, 1.359, 8.68], [0.47, 2.714, 8.698], [0.964, 5.373, 8.726], [5.248, -0.014, 8.712], [3.344, 4.032, 8.699], [5.373, 7.348, 10.881], [-0.996, 2.029, 10.891], [7.126, 3.241, 10.927], [-2.897, 6.171, 10.803], [1.451, 0.63, 10.754], [-0.347, 4.612, 10.925], [-0.118, 7.484, 10.855], [4.259, 1.868, 10.883], [1.916, 3.432, 10.886], [2.535, 5.991, 10.892], [6.552, 0.742, 10.867], [4.771, 4.863, 10.864], [2.626, 7.415, 12.442], [3.191, 2.736, 12.469], [10.538, 6.133, 12.42], [5.337, 8.696, 12.479], [5.777, 3.922, 12.437], [-2.244, 4.831, 12.254]], "held_atoms": [0, 1, 2, 3, 4, 5, 6, 7, 8, 9, 10, 11, 12, 13, 14, 15, 16, 17, 18, 19, 20, 21, 22, 23], "kicked_atoms": [53], "direction_of_the_kick": [0, 0, 1], "moves_of_over_0.2_Å_by_the_end_of_the_trial_at_11.98_eV": {"W 53": [1.23, -0.08, 4.52], "F 61": [-0.43, -0.32, 0.05], "F 62": [1.28, 0.31, 2.89], "F 63": [-0.27, 0.14, 0.13], "F 64": [-0.48, -0.25, 0.06]}}, "run_times": ["r²SCAN relaxation in VASP (66 atoms): 1,157 s on 32 vCPUs (AMD EPYC).", "single point in VASP (r²SCAN), 8 runs (64 to 66 atoms): 245 to 1,113 s each on 32 vCPUs (AMD EPYC, Intel Xeon).", "single points of a free atom or molecule in VASP, in several spin states (r²SCAN), 4 runs (1 to 2 atoms): 181 to 588 s each on 16 vCPUs (AMD EPYC, Intel Xeon).", "a leg of a r²SCAN trajectory in VASP, 27 runs (66 atoms): 1,691 to 9,133 s each on 32 vCPUs (AMD EPYC, Intel Xeon).", "single points in VASP (r²SCAN, r²SCAN+rVV10, PBEsol, RPBE), 2 runs (65 to 66 atoms): 411 to 521 s each on 32 vCPUs (AMD EPYC, Intel Xeon).", "single points of a free atom or molecule in VASP, in several spin states (r²SCAN, r²SCAN+rVV10, PBEsol, RPBE) (1 atoms): 1,094 s on 16 vCPUs (AMD EPYC).", "r²SCAN single point in VASP, with Bader's charges by critic2 (66 atoms): 320 s on 32 vCPUs (AMD EPYC)."]}